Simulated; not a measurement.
{"formula": "TlIrCl6", "space_group": "R-3m", "property": "spin–orbit splittings at the band edges", "method": {"name": "r²SCAN with spin–orbit coupling", "program": "dft", "known_error": "In our tests on 11 semiconductors with no atom heavier than tellurium, r²SCAN's split-off energies were typically 5% under the measured ones (in Carrier and Wei, arXiv:cond-mat/0403409), while its gaps are usually too narrow, and its spin splittings have had only one test against measurement (Sakano et al., arXiv:1205.3005)."}, "notes": ["The bands, and so the gap, were made self-consistent with spin–orbit coupling, with no atom moved.", "The crystal has an inversion, which with time reversal keeps every level twofold, so no band's spins are split.", "Coordinates of k are in the reciprocal axes of the conventional cell."], "caution": "The crystal's structure or ground state is in some doubt; see the notes after the results.", "values": {"r²SCAN_gap_without_the_coupling_eV": 0.91, "r²SCAN_gap_with_the_coupling_eV": 0.83, "valence_top_at": "Γ", "conduction_bottom_at": "zone-boundary point k = (0, 1, 0.5)", "valence_spin_splitting_meV": 0, "valence_spin_splitting_coefficient_α_eV_Å": 0, "conduction_spin_splitting_meV": 0, "conduction_spin_splitting_coefficient_α_eV_Å": 0}, "structure": {"cell": {"a": 11.065, "c": 6.778}, "sites": [["Tl", "3a", 0, 0, 0], ["Ir", "3b", 0, 0, 0.5], ["Cl", "18h", 0.096, 0.904, 0.7113]], "relaxed_in": "r²SCAN+rVV10", "starting_structure": "a calculated one, made by putting other elements into a structure from the Materials Project or the Crystallography Open Database and relaxing it with the learned potential PET-OMat"}, "ground_state": {"method": "r²SCAN+rVV10", "program": "dft", "energy_above_hull_meV_per_atom": 113, "magnetic_order": "none"}, "notes_on_the_results": {"notes": ["Without the coupling, neither edge is a threefold level that lies clear of the other bands, so no split-off energy is given.", "The remaining notes are on the crystal's structure and ground state.", "The crystal lies 113 meV per atom above another structure of this formula, one built by analogy with a form of InIrCl₆, in space group C2.", "In our tests on compounds of Rh, Ir, Pd, Pt or Au with oxygen or a halogen, so narrow a gap in r²SCAN+rVV10 was typically 45 to 65% narrower than HSE06's, which may itself be too wide."]}, "run_times": {"this_property": ["r²SCAN single point, 2 runs (8 atoms): 5 s (32 k-points) and 9 s (6×6×6 k-mesh) on 4 vCPUs.", "r²SCAN single point with band energies, 2 runs (8 atoms, 5×5×5 k-mesh): 6 s (bands at 9 k-points) and 10 s (bands at 65 k-points) on 4 vCPUs (AMD EPYC).", "r²SCAN+SOC single point with band energies (8 atoms, 4×4×4 k-mesh, with a search for the band edges over many further k-points): 6 s on 16 vCPUs (AMD EPYC).", "Together these used 3.6 vCPU-minutes."]}}